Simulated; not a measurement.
{"formula": "CuNbS3", "space_group": "Pnma", "property": "self-trapping of a carrier as a small polaron", "of": {"carrier": "hole"}, "method": {"name": "r²SCAN supercell at one k-point, searched from several distortions in PBEsol, with the carrier's self-interaction avoided by taking its energy from an orbital of the distorted, neutral cell and its forces from a run with a twentieth of it", "program": "VASP 6.6.1, with our DFT code for the permittivities", "known_error": "In 34 cases in oxides and halides, of which only three were free holes, it agreed with measurement on whether a carrier traps itself."}, "notes": ["A starting distortion around a single atom was calculated for S and Cu, and for no other element.", "Only a few of the crystal's bonds and sites were distorted, so a trap elsewhere isn't ruled out.", "The remaining notes are on the crystal's structure and ground state.", "r²SCAN puts Cu's and Ag's filled d levels too high, so such a compound's gap is typically 0.6 to 1.1 eV too narrow, and can close."], "structure": {"cell": {"a": 9.542, "b": 3.512, "c": 11.926}, "sites": [["Cu", "4c", 0.2287, 0.25, 0.2132], ["Nb", "4c", 0.3944, 0.25, 0.8657], ["S", "4c", 0.277, 0.25, 0.3988], ["S", "4c", 0.4182, 0.25, 0.0986], ["S", "4c", 0.4157, 0.25, 0.6748]], "relaxed_in": "r²SCAN", "starting_structure": "a calculated one from the Open Quantum Materials Database"}, "values": {"trapping_energy_eV": 0.0}, "ground_state": {"method": "r²SCAN", "program": "our DFT code", "energy_above_hull_meV_per_atom": 0, "magnetic_order": "none"}, "notes_on_the_results": {"notes": ["The supercell has 60 atoms, and its images lie 9.5 Å apart. In that cell, at one mean-value k-point, away from Γ, VASP relaxed six starting distortions with PBEsol, in which none bound the hole, and then the likeliest of them with r²SCAN. In r²SCAN, at that k-point, the undistorted cell's highest filled orbital is 46% on S, 37% on Cu and 17% on Nb, counting only what lies within spheres about the atoms.", "No self-trapped hole was found. From the likeliest starting structure it spread too far to count as localised in both functionals, even when the forces that it exerts on the atoms were artificially increased. So the trapping energy is given as 0. A large polaron, wider than the cell, isn't ruled out."]}, "run_times": {"this_property": ["Our DFT code, r²SCAN single point (20 atoms, 24 k-points): 18 s on 4 vCPUs (Intel Xeon).", "Our DFT code, r²SCAN DFPT permittivity and Born charges with their ground state (20 atoms, 24 k-points): 5.8 min on 16 vCPUs (Intel Xeon).", "Our DFT code, r²SCAN DFPT Γ-point phonons with their ground state (20 atoms, 24 k-points): 45 min on 16 vCPUs (Intel Xeon).", "pydefect, finite-size charge corrections: 3 s on 4 vCPUs (AMD EPYC)."]}}